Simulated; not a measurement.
{"formula": "Fr2LiCrCl6", "space_group": "P-3m1", "property": "orbital make-up of the electronic states", "method": {"name": "r²SCAN+U+rVV10 (U = 1 eV on Cr), with Löwdin's projections of the states", "program": "our DFT code", "known_error": "In our tests on eleven compounds of Cr to Ni, VASP's U, which acts on other orbitals than our DFT code's, gave the d states 1 to 9 points more of the valence edge, in one made the lowest empty state another band's, and moved the d states' centre up by up to 0.4 eV and the anion's p down by up to 0.6 in the five where those were compared, while another choice of orbitals often changes a share by 10 to 60% of itself."}, "notes": ["Our DFT code projects the states on free atoms' orbitals, made orthogonal by Löwdin's method, and our own script averages over energy, so counts and shares are approximate.", "A shell's centre is the mean energy of the middle 80% of its filled states, over all its element's atoms, and its marks are the means around their 10% and 90% points. Its count includes its share of the bonds, so a formally empty shell has one too.", "Energies are from the valence-band top, and states are counted down to −17 eV. A shell may have gaps between its marks, so its centre is a mean and needn't be a level. Weight in a distant band can pull a mark far out, and the centre too.", "The U lowers the filled states of the shell that it acts on and raises the empty ones, so these figures depend on its size.", "The shares of the highest filled and the lowest empty state are means over any states that are degenerate with them. Those within 0.3 eV can differ, since a flatter band nearby can outweigh that state.", "The rest of the states lies in shells that aren't named, such as most elements' outer s, or in no orbital, as between the atoms. Most metals' empty p shells aren't projected on, so their neighbours' counts and shares take in part of that weight.", "The values leave out spin–orbit coupling.", "The remaining notes are on the crystal's structure and ground state.", "Nearly all the compounds of Fr from which the hull is built are copies of like elements' compounds, so a missing competing phase is likelier than usual.", "In our tests on five chlorides and bromides, the gap in r²SCAN with a U was up to 1.5 eV too narrow.", "r²SCAN+U+rVV10 can choose the wrong magnetic order, or give one to a crystal that really has none."], "structure": {"cell": {"a": 7.225, "c": 6.005}, "sites": [["Fr", "2d", "1/3", "2/3", 0.2391], ["Li", "1a", 0, 0, 0], ["Cr", "1b", 0, 0, 0.5], ["Cl", "6i", 0.1532, 0.8468, 0.7309]], "relaxed_in": "r²SCAN+U+rVV10 (U = 1 eV on Cr)", "starting_structure": "a guess, made by putting other elements into another crystal's structure, with its cell estimated from like compounds, by learned potentials and a fit to DFT's volumes"}, "values": {"filled_shells": {"Cr 3d": {"electrons_per_atom": 4.5, "centre_eV": -1.77, "lower_mark_eV": -4.3, "upper_mark_eV": -0.1}, "Cl 3p": {"electrons_per_atom": 5.6, "centre_eV": -1.41, "lower_mark_eV": -3.0, "upper_mark_eV": -0.3}}, "shares_within_0.3_eV_of_the_valence_band_top_percent": {"Cl 3p": 70, "Cr 3d": 27, "the rest": 3}, "shares_within_0.3_eV_of_the_conduction_band_bottom_percent": {"Cr 3d": 61, "Cl 3p": 33, "the rest": 7}, "shares_of_the_highest_filled_state_percent": {"Cl 3p": 65, "Cr 3d": 32, "the rest": 3}, "shares_of_the_lowest_empty_state_percent": {"Cr 3d": 62, "Cl 3p": 30, "the rest": 8}}, "ground_state": {"method": "r²SCAN+U+rVV10", "program": "our DFT code", "energy_above_hull_meV_per_atom": 0, "magnetic_order": "antiferromagnetic"}, "run_times": {"this_property": ["Our DFT code, r²SCAN+U+rVV10 single point with density of states (20 atoms, 4×4×4 k-mesh, 9×9×9 k-mesh for the density of states, spin-polarised): 2.3 min on 16 vCPUs (Intel Xeon)."]}}